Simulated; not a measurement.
{"formula": "RbAlMo2O8", "space_group": "P-3m1", "property": "refractive index and optical absorption", "method": {"name": "r²SCAN by independent particles, moved to HSE06's gap, without excitons, local fields, phonons or spin–orbit coupling", "program": "dft", "known_error": "In our tests on 54 crystals with direct gaps over 1.2 eV, it missed the refractive index measured below the gap by 3% on average, while Abbe numbers were about a quarter too high, and absorption near the edge was often only half the measured."}, "notes": ["The onsets share the error of HSE06's gap. In our tests on 35 oxides of early transition metals to which it gave over 4 eV, HSE06's gap was always wider than the measured one, mostly an edge of absorption, by 1.0 eV on average.", "The remaining notes are on the crystal's structure and ground state.", "In a wide-gap oxide of Ti, V, Nb, Ta, Mo or W, the gap in r²SCAN is typically 0 to 15% below the measured edge of absorption, by our tests."], "structure": {"cell": {"a": 5.567, "c": 7.469}, "sites": [["Rb", "1a", 0, 0, 0], ["Al", "1b", 0, 0, 0.5], ["Mo", "2d", "1/3", "2/3", 0.2776], ["O", "2d", "1/3", "2/3", 0.047], ["O", "6i", 0.1581, 0.8419, 0.3511]], "relaxed_in": "r²SCAN", "starting_structure": "a calculated one from the Materials Project"}, "values": {"refractive_index_at_long_wavelengths": 1.83, "electronic_permittivity": 3.34, "refractive_index_at_589_nm": 1.87, "refractive_index_at_589_nm_by_polarisation": {"across c": 1.85, "along c": 1.89}, "birefringence_at_long_wavelengths": 0.037, "birefringence_at_589_nm": 0.038, "abbe_number": 30, "onset_of_direct_absorption_at_1_per_μm_eV": 5.56, "onset_above_band_gap_eV": 0.13, "onset_of_direct_absorption_at_10_per_μm_eV": 5.69, "direct_absorption_at_589_nm_per_μm": 0, "efficiency_of_an_ideal_solar_cell_0.5_μm_thick_by_direct_absorption_percent": 0.0}, "ground_state": {"method": "r²SCAN", "program": "dft", "energy_above_hull_meV_per_atom": 0, "magnetic_order": "none"}, "notes_on_the_results": {"notes": ["Every transition is moved up by 1.06 eV, which makes the least direct gap 5.43 eV, as in HSE06. That is also its band gap.", "The transition across r²SCAN's least direct gap, at Γ, is forbidden or nearly so: its Kane energy 2|p|²/m is under 0.01 eV. The first transition at that point whose mean Kane energy is 1 eV or more lies 0.43 eV higher.", "Some polarisation reaches 1 per μm at 5.55 eV, and at 5.63 eV all of them do, a spread of 0.08 eV. By axis, it is first reached at 5.55 eV across c and 5.63 eV along c.", "Up to 12 eV, the mean ε₂, smoothed by 0.1 eV, has 5 peaks, of which the lowest in energy and the most prominent are 5.3 at 6.0 eV, 4.4 at 8.3 eV, 3.6 at 9.4 eV and 3.2 at 11.6 eV."]}, "run_times": {"this_property": ["HSE06 single point with band energies (12 atoms, 36 k-points, bands at 4 k-points): 12 s on 16 vCPUs (AMD EPYC).", "r²SCAN single point with independent-particle optics (12 atoms, 100 k-points, 95 bands, k·p interpolation between the k-points): 25 s on 4 vCPUs (AMD EPYC).", "r²SCAN single point with independent-particle optics (12 atoms, 100 k-points, 1 k-point for the optics, 33 empty bands): 6 s on 4 vCPUs (AMD EPYC).", "Together these used 5.3 vCPU-minutes."]}}